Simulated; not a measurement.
{"formula": "Ti2NbC3", "space_group": "Pnma", "property": "optical response and colour of a metal", "method": {"name": "r²SCAN", "program": "dft", "known_error": "In our tests on 21 metals, its reflectance near 633 nm missed the measured one by 4 percentage points in the median, but by 19 to 28 in copper, TiN and AuAl₂, and in an earlier test by 38 in VN."}, "notes": ["The spectrum is that of independent particles, without local fields or spin–orbit coupling. The free electrons' damping isn't calculated, but taken as 0.1 eV. The transitions between bands are smeared by 0.1 eV, and their lifetimes, which would smooth peaks and dips, are left out.", "A reflectance is a flat surface's at normal incidence, and the colour is that of its mirror reflection in daylight. They and ε are means over polarisations. The film is free-standing and has that mean ε, and the sunlight is AM1.5G. The sphere is far smaller than the wavelength, and a value for a range is a mean over photon energy.", "The lowest plasmon is taken as the first energy at which ε₁ rises through zero with an ε₂ under 2, or under 5 if that zero is sharp. The strongest peak of energy loss can lie far higher. Over 8 eV ε₁ often grazes zero, so the plasmon can be many eV wide, and another zero could have counted. Its energy hasn't been tested against measurement."], "values": {"unscreened_plasma_energy_of_free_electrons_eV": 4.84, "least_unscreened_plasma_energy_over_polarisations_eV": 4.48, "polarisation_of_plasmon_and_onset": "along b", "lowest_plasmon_eV": 12.17, "interband_onset_eV": null, "reflectance_percent": {"450 nm": 46, "550 nm": 42, "633 nm": 38, "650 nm": 37}, "permittivity_at_633_nm": {"ε1": 11, "ε2": 10}, "interband_ε2": {"0.5 eV": 24, "0.75 eV": 10, "1 eV": 8.5, "1.25 eV": 8.0, "1.5 eV": 8.1, "2 eV": 10, "3 eV": 22, "5 eV": 11}, "colour_CIELAB": {"L*": 70, "a*": -2, "b*": -5, "C*": 5}, "sunlight_absorbed_by_an_opaque_piece_percent": 51, "daylight_through_a_10_nm_film_percent": 31, "width_of_hyperbolic_range_eV": 0.0, "absorption_of_a_small_sphere_in_water_um2_per_um3": {"400 to 700 nm": 8.4, "700 to 1350 nm": 10}, "mean_interband_ε2_from_800_to_2500_nm": 10}, "structure": {"cell": {"a": 6.2, "b": 4.387, "c": 9.296}, "sites": [["Ti", "4c", 0.1242, 0.25, 0.0828], ["Ti", "4c", 0.1234, 0.25, 0.7514], ["Nb", "4c", 0.1272, 0.25, 0.4153], ["C", "4c", 0.3713, 0.25, 0.9151], ["C", "4c", 0.3756, 0.25, 0.2497], ["C", "4c", 0.3777, 0.25, 0.5848]], "relaxed_in": "r²SCAN", "starting_structure": "a calculated one from the Alexandria database"}, "ground_state": {"method": "r²SCAN", "program": "dft", "energy_above_hull_meV_per_atom": 0, "magnetic_order": "none"}, "notes_on_the_results": {"notes": ["The free electrons' plasma energy is 4.84 eV (4.8 along a, 5.2 along b and 4.5 along c). The plasmon is given for light polarised along b, where the crystal conducts best. That polarisation's ε₁ first rises through zero at 1.32 eV, but with an ε₂ of 9.2 that is too damped to count as a plasmon. The lowest zero that is sharp, or has little loss, is the plasmon at 12.17 eV.", "Up to 8 eV, the mean ε₂ of the transitions between bands has local peaks of 25 at 3.1 eV and 10 at 7.4 eV. For light polarised along b, the ε₂ of the transitions between bands is already over 1 at 0.3 eV, the lowest energy that is looked at, so no onset is given. A clear window, in which it stays under 1 just above the plasmon, is looked for only where the plasmon lies under 5 eV.", "Between 0.5 and 5 eV, a small sphere of it in water absorbs with its most prominent peak at 1.27 eV, where its cross-section for each volume is 14 μm² per μm³ and ε is −1.9 + 8.7i for the polarisation that absorbs most. By 5 eV that cross-section has risen further, to 40. The sphere's plasmon needs ε₁ near −3.5 and a small ε₂.", "From 7.14 eV to 7.30 eV, ε₁ is negative for one polarisation and positive for another, and that is the widest of several such stretches. But to count as hyperbolic it has to be larger in size than ε₂ in both, and no such range is 0.05 eV wide. Within that stretch it comes nearest at 7.20 eV, where ε is −0.36 + 8.1i along a, 0.28 + 8.0i along b and −0.50 + 8.4i along c."]}, "run_times": {"this_property": ["r²SCAN single point with independent-particle optics (24 atoms, 240 k-points, 144 empty bands): 30 min on 16 vCPUs (AMD EPYC)."]}}